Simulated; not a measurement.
{"formula": "TeSe5", "space_group": "C2", "property": "point defect", "of": {"defect": "As on Se's site", "site": ["Se", "2b", 0, 0.9516, 0.5]}, "method": {"name": "HSE06 supercell at one k-point, with the atoms held where r²SCAN+rVV10 left them after a search in PBEsol, and corrected for its size", "program": "VASP 6.6.1, with our DFT code for the band gap and the permittivities, and pydefect 0.10.1 for the correction", "known_error": "Only two deep acceptors' levels were checked, which were 0.06 and 0.13 eV deeper than measured."}, "notes": ["Charges from +1 to −1 were calculated, in a supercell of 48 atoms whose images lie 11.4 Å apart. There, at one mean-value k-point, away from Γ, VASP relaxed eleven defect structures with PBEsol, and then, with r²SCAN+rVV10, the best at each charge that the defect held. A relaxation stops, often at its first step in the second functional, once it is predicted to gain under 4 meV more in the first or 8 meV in the second, and that gain is counted. One that runs out of steps may have up to 50 meV left. The size correction (after Kumagai and Oba) uses a static permittivity of 12.1 to 19.0 by axis. Of three sites it is on the one that is lowest at a charge of −1, by 0.09 and 0.20 eV in PBEsol. Its other charges were started only there, and on another site its levels may differ. Of the five sites that Se has, only three were calculated.", "Only the nearest neighbours are listed, so longer bonds may be left out.", "The remaining notes are on the crystal's structure and ground state.", "Without spin–orbit coupling, a narrow gap in r²SCAN+rVV10 of a compound of Sb, Te, Hg or Tl can be too wide as well as too narrow."], "caution": "Some of these results are doubtful; see the notes after them.", "values": {"host_band_gap_eV": 1.38, "stable_charges": [1, -1], "transition_levels": [{"charges": "+1/-1", "above_valence_band_eV": 0.51, "below_conduction_band_eV": 0.86}]}, "structure": {"cell": {"a": 7.542, "b": 4.278, "c": 10.382, "beta": 90.66}, "sites": [["Te", "2a", 0, 0, 0], ["Se", "2b", 0, 0.9516, 0.5], ["Se", "4c", 0.1146, 0.6126, 0.3391], ["Se", "4c", 0.1149, 0.6164, 0.824]], "relaxed_in": "r²SCAN+rVV10", "starting_structure": "a calculated one, made by putting other elements into a structure from the Materials Project or the Crystallography Open Database and relaxing it with the learned potential PET-OMat"}, "ground_state": {"method": "r²SCAN+rVV10", "program": "our DFT code", "energy_above_hull_meV_per_atom": 1, "magnetic_order": "none"}, "notes_on_the_results": {"notes": ["VASP then ran HSE06 on two of the defect's structures and on the perfect cell, with the atoms held. Those are the states that were stable in r²SCAN or might become so, and the hybrid hasn't tested any other charge. The valence-band top is the perfect cell's highest level, moved by r²SCAN's step from its k-point to the true top, and the gap of 1.4 eV is HSE06's by our DFT code. These values leave out spin–orbit coupling, which narrows the ground state's gap by 0.03 eV.", "As the Fermi level rises through the gap, the defect's charge goes from +1 to −1. (+1/−1) lies 0.51 eV above the valence-band top and 0.86 eV below the conduction-band bottom. It takes more than one electron at once (negative U), and there the charge 0 lies 0.49 eV higher by a hydrogen-like estimate.", "Counting from the valence-band top, the study from r²SCAN+rVV10's energies, in the same gap, has (+1/−1) at 0.36 eV. Not all of that study's levels are settled.", "At a charge of −1, it has 4 Se at 2.44 to 2.90 Å, where Se had 2 Se at 2.38 Å. At a charge of +1, it has 3 Se at 2.44 to 2.48 Å, where Se had 2 Se at 2.38 Å, and 2 Se atoms have moved 0.8 Å off their sites.", "The remaining notes are on the crystal's structure and ground state.", "The crystal's relaxation began in space group P1 with 6 atoms in the primitive cell, and ended within 0.03 Å of the higher symmetry of space group C2."]}, "run_times": {"this_property": ["Our DFT code, r²SCAN single point, 2 runs (6 atoms): 14 s (60 k-points) and 28 s (252 k-points) on 4 vCPUs (Intel Xeon).", "Our DFT code, r²SCAN single point with band energies, 5 runs (6 atoms): from 8 s (60 k-points, bands at 15 k-points) to 53 s (60 k-points, bands at 166 k-points) on 4 vCPUs, summing to 2.1 min.", "Our DFT code, HSE06 single point with band energies (6 atoms, 96 k-points, bands at 7 k-points): 2.3 min on 16 vCPUs (Intel Xeon).", "Our DFT code, r²SCAN DFPT Γ-point phonons, permittivity and Born charges with their ground state (6 atoms, 168 k-points, 1,014-point k-mesh for the density and further k-points of its own for the field's response): 5.0 min on 16 vCPUs (Intel Xeon).", "pydefect, finite-size charge corrections, 12 runs: 2 to 3 s each on 4 vCPUs (AMD EPYC), summing to 32 s.", "Its runs, timed or not, include those on the perfect crystal, and the semilocal search for the defect's structures."]}}